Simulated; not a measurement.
{"formula": "NbCrMn4", "space_group": "F-43m", "property": "orbital make-up of the electronic states", "method": {"name": "r²SCAN, with Löwdin's projections of the states", "program": "our DFT code", "known_error": "In our tests on 61 crystals, our DFT code and VASP agreed within 0.05 eV on a centre and 1 point on a share nine times in ten, but another choice of orbitals often changes a share by 10 to 60% of itself, and typically moves a centre by 0.1 eV, or by 0.3 for an early metal's d and 0.7 for a metal's p."}, "notes": ["Our DFT code projects the states on free atoms' orbitals, made orthogonal by Löwdin's method, and our own script averages over energy, so counts and shares are approximate.", "A shell's centre is the mean energy of the middle 80% of its filled states, over all its element's atoms, and its marks are the means around their 10% and 90% points. Its count includes its share of the bonds, so a formally empty shell has one too.", "Energies are from the Fermi level, and states are counted down to −12 eV, or −17 for Nb 4d and Cr 3d. A shell may have gaps between its marks, so its centre is a mean and needn't be a level. Weight in a distant band can pull a mark far out, and the centre too.", "Densities of states are of both spins, and are converged to about 5%, except beside narrow peaks and in dips. Those at the Fermi level are averaged over about 0.1 eV, so beside a steep edge they take in its tail.", "The rest of the states lies in shells that aren't named, such as most elements' outer s, or in no orbital, as between the atoms. Most metals' empty p shells aren't projected on, so their neighbours' counts and shares take in part of that weight.", "The remaining notes are on the crystal's structure and ground state.", "r²SCAN puts the magnetic metals Cr, Fe and Co too low in energy beside many of their compounds, so one that has been made can seem unstable, most of all where that element is among its competing phases.", "r²SCAN can give a metal moments that are too large, or that the real one lacks, and can choose the wrong order."], "caution": "The crystal's structure or ground state is in some doubt; see the notes after the results.", "structure": {"cell": {"a": 6.964}, "sites": [["Nb", "4a", 0, 0, 0], ["Cr", "4c", 0.25, 0.25, 0.25], ["Mn", "16e", 0.6241, 0.6241, 0.6241]], "relaxed_in": "r²SCAN", "starting_structure": "a calculated one from the Alexandria database"}, "values": {"filled_shells": {"Nb 4d": {"electrons_per_atom": 4.5, "centre_eV": -2.24, "lower_mark_eV": -4.4, "upper_mark_eV": -0.6}, "Cr 3d": {"electrons_per_atom": 4.9, "centre_eV": -2.2, "lower_mark_eV": -3.9, "upper_mark_eV": -0.8}, "Mn 3d": {"electrons_per_atom": 5.8, "centre_eV": -2.61, "lower_mark_eV": -4.3, "upper_mark_eV": -0.9}}, "states_at_the_fermi_level_per_eV_per_atom": 0.59, "mean_states_per_eV_per_atom_in_ranges_from_the_fermi_level": {"−1.5 to 0 eV": 1.01, "−0.3 to 0 eV": 0.61, "0 to 0.3 eV": 0.97, "0 to 1.5 eV": 1.09}, "shares_at_the_fermi_level_percent": {"Mn 3d": 52, "Cr 3d": 17, "Nb 4d": 16, "the rest": 14}, "states_at_the_fermi_level_per_eV_per_atom_of_its_element": {"Nb 4d": 0.57, "Cr 3d": 0.61, "Mn 3d": 0.46}}, "ground_state": {"method": "r²SCAN", "program": "our DFT code", "energy_above_hull_meV_per_atom": 145, "magnetic_order": "antiferromagnetic"}, "notes_on_the_results": {"notes": ["Within 1.5 eV of the Fermi level the density of states, per eV and atom and averaged over about 0.1 eV, is highest (1.67) at the lower end of that range. Within 1.5 eV of the Fermi level it is lowest (0.47) at −0.50 eV.", "The remaining notes are on the crystal's structure and ground state.", "In its magnetic order, a distortion shifts atoms by up to 0.05 Å, which is averaged out in the structure that is given."]}, "run_times": {"this_property": ["Our DFT code, r²SCAN single point with density of states (12 atoms, 245 k-points, 1,690-point k-mesh for the density of states, spin-polarised): 32 s on 16 vCPUs (AMD EPYC)."]}}